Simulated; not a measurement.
{"formula": "SnSiSe3", "space_group": "P2_1/c", "property": "point defect", "of": {"defect": "In on Sn's site"}, "method": {"name": "r²SCAN+rVV10 supercell at one k-point, searched from several starting structures in PBEsol, corrected for its size, and set against HSE06's band edges", "program": "VASP 6.6.1, with our DFT code for the band edges and the permittivity, and pydefect 0.10.1 for the correction", "known_error": "Twenty donors' levels were 0.15 eV from measured ones on average, but the seven deeper than 0.1 eV were 0.4 off and the worst 1.4, and localised holes were up to 0.8 eV too deep; formation energies were 0.5 eV off for Schottky and Frenkel pairs, nearly all in halides, and a like calculation of neutral oxygen vacancies was 0.8 eV off."}, "notes": ["Charges from +1 to −1 were calculated, in a supercell of 60 atoms whose images lie 10.9 Å apart. There, at one mean-value k-point, away from Γ, VASP relaxed nine defect structures with PBEsol, and then, with r²SCAN+rVV10, the best at each charge that the defect held. A relaxation stops, often at its first step in the second functional, once it is predicted to gain under 4 meV more in the first or 8 meV in the second, and that gain is counted. One that runs out of steps may have up to 50 meV left. The size correction (after Kumagai and Oba) uses a static permittivity of 9 to 29 by axis.", "The remaining notes are on the crystal's structure and ground state.", "The gap in r²SCAN+rVV10 is typically 20 to 30% too narrow, by our tests."], "caution": "Some of these results are doubtful; see the notes after them.", "structure": {"cell": {"a": 7.502, "b": 10.893, "c": 7.007, "beta": 105.83}, "sites": [["Sn", "4e", 0.1307, 0.0617, 0.2821], ["Si", "4e", 0.3125, 0.7151, 0.4887], ["Se", "4e", 0.0481, 0.6756, 0.9072], ["Se", "4e", 0.23, 0.5156, 0.4224], ["Se", "4e", 0.5102, 0.7237, 0.8065]], "relaxed_in": "r²SCAN+rVV10", "starting_structure": "a calculated one from the Alexandria database"}, "values": {"host_band_gap_eV": 2.21, "stable_charges": [1, 0, -1], "transition_levels": [{"charges": "+1/0", "above_valence_band_eV": null, "below_conduction_band_eV": null}, {"charges": "0/-1", "above_valence_band_eV": 0.89, "below_conduction_band_eV": 1.32, "kind": "hole localised at the defect"}], "formation_energy_with_fermi_level_at_valence_band_top_eV": {"+1": 0.31, "0": 0.88, "-1": 1.76}, "formation_energy_with_fermi_level_in_mid_gap_eV": 0.66, "growth_for_these_energies": {"favours_the_defect": "most", "chemical_potentials_from_elements_at_0_K_eV": {"In": -1.2, "Sn": -0.58}, "in_equilibrium_with": ["the phases into which the crystal would decompose, in its place", "solid SiSe₂ (structure by analogy)", "solid SnSe from the Materials Project", "solid InSiSe₃ (structure by analogy)"]}, "unpaired_electrons": {"+1": 0, "0": 1, "-1": 0}}, "ground_state": {"method": "r²SCAN+rVV10", "program": "our DFT code", "energy_above_hull_meV_per_atom": 10, "magnetic_order": "none"}, "notes_on_the_results": {"notes": ["Aligned by the mean electrostatic potential, HSE06's valence-band top lies 0.17 eV below r²SCAN+rVV10's, and its conduction-band bottom 0.19 eV above r²SCAN+rVV10's, whose gap is 1.84 eV with the supercell's settings. These values leave out spin–orbit coupling, which narrows the ground state's gap by 0.04 eV. Unless it is said below, a deep level stays put while those edges move, so its depth changes by that edge's shift.", "The level (+1/0) isn't settled, since if the localised hole comes out too deep, it comes out too near the valence band. The crossing (+1/−1) doesn't depend on that, and lies 0.73 eV above the valence-band top. At the level (0/−1) the hole is localised on a single In (one with 4 Se neighbours). Its energy is taken from the orbital that it empties, in the distorted cell with that orbital filled, since r²SCAN would spread it out, and moves with the valence-band top from r²SCAN to HSE06. In our tests holes that spread this far over their neighbours came out 0.2 to 0.3 eV too deep in a cell of the usual size.", "At a charge of −1, it has 7 Se at 3.05 to 3.57 Å, where Sn had 6 Se at 2.74 to 3.74 Å, and lies 0.3 Å off the site. At a charge of +1, it has 5 Se at 2.58 to 3.08 Å, where Sn had 5 Se at 2.74 to 3.28 Å, and lies 0.7 Å off the site. At a charge of 0 the defect has the localised hole. 45% of its orbital is on one In, with 25% in all on three Se nearby. The In's 4 bonds to Se, of 3.05 to 3.21 Å, shorten by between 0.14 and 0.31 Å. The In moves 0.46 Å relative to those neighbours.", "These energies put the crystal 10 meV per atom above its competing phases of other formulas, which is within the functional's error, so it is taken as level with them, which narrows the chemical potentials' range or fixes them.", "The following capture's numbers are only for information, and aren't settled, since the carrier is loosely trapped, and in GaN such a one's emission came out 0.8 eV too low. At a charge of 0 the defect can capture an electron from the conduction-band bottom, which frees 1.32 eV. The atoms then move, by 6.4 amu^½ Å in mass-weighted distance, and give 0.54 eV to phonons, so the emission peaks at 0.78 eV. Of that relaxation, 0.12 eV is the correction for the cell's size, mostly for the ions' polarisation beyond it. The motion and its forces are only those within the cell. By the forces that set off that motion, the phonons' mean energy is 19 meV, and so the Huang–Rhys factor is 29. That makes the band 0.24 eV wide at half its height in the cold, and 0.40 eV at 300 K. The two states' parabolas cross 0.28 eV up, which is the classical barrier to capture without light. Any error in HSE06's gap passes into these energies.", "These numbers aren't settled, and are only for information. Counted from the valence-band top, the runs put the level (+1/0) at 0.57 eV.", "With the Fermi level less than 0.45 eV below the conduction-band bottom its energy is below zero, so it would form until it had pushed the Fermi level back.", "The charge 0 is stable by only 0.16 eV, which is within this method's error, so it may not be stable at all. Only the nearest neighbours are listed, so longer bonds may be left out."]}, "run_times": {"this_property": ["Our DFT code, r²SCAN single point (20 atoms, 20 k-points): 14 s on 4 vCPUs (AMD EPYC).", "Our DFT code, r²SCAN single point (20 atoms, 90 k-points): 15 s on 16 vCPUs (AMD EPYC).", "Our DFT code, r²SCAN single point with band energies, 6 runs (20 atoms): from 10 s (20 k-points, bands at 15 k-points) to 21 s (20 k-points, bands at 62 k-points) on 16 vCPUs, summing to 86 s.", "Our DFT code, r²SCAN single point with band energies (20 atoms, 20 k-points, bands at 4 k-points): 18 s on 4 vCPUs (AMD EPYC).", "Our DFT code, HSE06 single point with band energies (20 atoms, 20 k-points, bands at 4 k-points): 3.2 min on 32 vCPUs (Intel Xeon).", "Our DFT code, r²SCAN DFPT Γ-point phonons, permittivity and Born charges with their ground state (20 atoms, 36 k-points, further k-points of its own for the field's response): 4.3 min on 16 vCPUs (Intel Xeon).", "pydefect, finite-size charge corrections, 15 runs: 2 to 3 s each on 4 vCPUs, summing to 38 s.", "Its runs, timed or not, include those on the perfect crystal, and any on an element, but not those behind its hull of competing phases."]}}